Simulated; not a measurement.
{"formula": "NbSe3", "space_group": "P2_1/m", "property": "the elastic constants, and the bulk, shear and Young's moduli", "method": {"name": "small strains, starting from the crystal as relaxed in SCAN", "program": "VASP 6.6.1", "run_in": "SCAN", "as_run": ["VASP strained the relaxed crystal, in SCAN."], "by_quantity": ["bulk modulus: SCAN, Hill's mean"], "in_general": "The cell is strained slightly along each independent direction, its atoms are relaxed, and the elastic constants are read from the stresses, in the ground state's own method and magnetic order. The moduli are Hill's means for a dense polycrystal at 0 K. They say how a perfect crystal gives at first, and nothing of when it yields or breaks. Our DFT code, VASP or ABINIT gives the forces and stresses, and our own scripts fit the constants to them. Outside our DFT code they also relax the atoms, and they correct VASP's stress for its cutoff."}, "notes": ["VASP strained the relaxed crystal, in SCAN."], "caution": "Some of these results are doubtful; see the notes after them.", "values": {"bulk_modulus_in_GPa": 34, "shear_modulus_in_GPa": 22, "Young's_modulus_in_GPa": 54}, "structure": {"cell": {"a": 10.259, "b": 3.499, "c": 15.772, "beta": 109.38}, "sites": [["Nb", "2e", 0.0378, 0.25, 0.3846], ["Nb", "2e", 0.3351, 0.25, 0.0371], ["Nb", "2e", 0.3825, 0.25, 0.7105], ["Se", "2e", 0.1207, 0.25, 0.569], ["Se", "2e", 0.4135, 0.25, 0.2209], ["Se", "2e", 0.4615, 0.25, 0.9071], ["Se", "2e", 0.5866, 0.25, 0.4062], ["Se", "2e", 0.7548, 0.25, 0.5789], ["Se", "2e", 0.7833, 0.25, 0.2506], ["Se", "2e", 0.8269, 0.25, 0.0771], ["Se", "2e", 0.833, 0.25, 0.9268], ["Se", "2e", 0.9307, 0.25, 0.7324]], "relaxed_in": "SCAN", "starting_structure": "a measured one from the Crystallography Open Database"}, "notes_on_the_results": {"notes": ["Elastic constants in GPa (atoms relaxed under strains of about 2%, x along a and y in the plane of a and b): C₁₁ = 35.1, C₁₂ = 12.1, C₁₃ = 18.8, C₂₂ = 155, C₂₃ = 20.1, C₃₃ = 84.3, C₄₄ = 32.3, C₅₅ = 17.7, C₆₆ = 14.4, C₁₅ = 3.9, C₂₅ = 5.6, C₃₅ = 19.1, C₄₆ = 11.9.", "A polycrystal, by Hill's mean: bulk modulus 34.3 GPa, shear modulus 21.9 GPa, Young's modulus 54.3 GPa, Poisson's ratio 0.24. The crystal is so anisotropic that the mean is only a rough guide, since Reuss's and Voigt's bounds put the bulk modulus between 26.9 and 41.8 GPa and the shear modulus between 16.2 and 27.7 GPa.", "A strain moves atoms by up to 0.14 Å, so a constant may depend on the strain's size."]}, "run_times": {"this_calculation": ["The learned potential PET-OMat, finite-difference Hessian to precondition DFT's relaxation, 9 runs (24 atoms): 11 to 17 s each on 4 vCPUs, summing to 2.4 min.", "VASP, SCAN relaxation in a fixed cell for the elastic constants, 9 runs (24 atoms, 408 k-points): from 76 min (3 steps) to 3.5 h (7 steps) on 32 vCPUs, summing to 21 h.", "VASP, SCAN single point for the elastic constants (24 atoms, 408 k-points): 50 min on 32 vCPUs (AMD EPYC).", "Together these used 709 vCPU-hours."]}}